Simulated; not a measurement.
{"formula": "CaSc5Pt6", "space_group": "Cmmm", "property": "orbital make-up of the electronic states", "method": {"name": "r²SCAN, with Löwdin's projections of the states", "program": "our DFT code", "known_error": "In our tests on 61 crystals, our DFT code and VASP agreed within 0.05 eV on a centre and 1 point on a share nine times in ten, but another choice of orbitals often changes a share by 10 to 60% of itself, and typically moves a centre by 0.1 eV, or by 0.3 for an early metal's d and 0.7 for a metal's p."}, "notes": ["Our DFT code projects the states on free atoms' orbitals, made orthogonal by Löwdin's method, and our own script averages over energy, so counts and shares are approximate.", "A shell's centre is the mean energy of the middle 80% of its filled states, over all its element's atoms, and its marks are the means around their 10% and 90% points. Its count includes its share of the bonds, so a formally empty shell has one too.", "Energies are from the Fermi level, and states are counted down to −12 eV, or −17 for Sc 3d. A shell may have gaps between its marks, so its centre is a mean and needn't be a level. Weight in a distant band can pull a mark far out, and the centre too.", "Densities of states are of both spins, and are converged to about 5%, except beside narrow peaks and in dips. Those at the Fermi level are averaged over about 0.1 eV, so beside a steep edge they take in its tail.", "The rest of the states lies in shells that aren't named, such as most elements' outer s, or in no orbital, as between the atoms. Most metals' empty p shells aren't projected on, so their neighbours' counts and shares take in part of that weight.", "The empty d shell of Ca is projected on for the shares, and not for the counts.", "The d shells of Ca and Sc are wide enough to take in part of the neighbours' states, so their weight in the filled states and at the Fermi level can be too high.", "These states are calculated without spin–orbit coupling, which would split Pt 5d."], "values": {"filled_shells": {"Sc 3d": {"electrons_per_atom": 1.8, "centre_eV": -2.99, "lower_mark_eV": -5.1, "upper_mark_eV": -0.4}, "Pt 5d": {"electrons_per_atom": 9.1, "centre_eV": -3.66, "lower_mark_eV": -4.8, "upper_mark_eV": -2.2}}, "states_at_the_fermi_level_per_eV_per_atom": 0.5, "mean_states_per_eV_per_atom_in_ranges_from_the_fermi_level": {"−1.5 to 0 eV": 0.4, "−0.3 to 0 eV": 0.48, "0 to 0.3 eV": 0.54, "0 to 1.5 eV": 0.83}, "shares_at_the_fermi_level_percent": {"Sc 3d": 44, "Pt 5d": 21, "Ca 3d": 4, "the rest": 31}, "states_at_the_fermi_level_per_eV_per_atom_of_its_element": {"Ca 3d": 0.23, "Sc 3d": 0.53, "Pt 5d": 0.21}}, "structure": {"cell": {"a": 4.66, "b": 14.103, "c": 6.635}, "sites": [["Ca", "2a", 0, 0, 0], ["Sc", "2d", 0, 0, 0.5], ["Sc", "4i", 0, 0.3346, 0], ["Sc", "4j", 0, 0.3343, 0.5], ["Pt", "4l", 0, 0.5, 0.2716], ["Pt", "8n", 0, 0.176, 0.2543]], "relaxed_in": "r²SCAN", "starting_structure": "a calculated one from the Alexandria database"}, "ground_state": {"method": "r²SCAN", "program": "our DFT code", "energy_above_hull_meV_per_atom": 27, "magnetic_order": "none"}, "notes_on_the_results": {"notes": ["Within 1.5 eV of the Fermi level the density of states, per eV and atom and averaged over about 0.1 eV, is highest (1.45) at the upper end of that range. Within 1.5 eV of the Fermi level it is lowest (0.31) at −1.00 eV."]}, "run_times": {"this_property": ["Our DFT code, r²SCAN single point with density of states, 2 runs (12 atoms, 384 k-points, 2,250-point k-mesh for the density of states): 52 s each on 16 vCPUs (AMD EPYC).", "Of these, the runs added for the analysis of the shells (methods run: r²SCAN) used 14 vCPU-minutes.", "Of these, the runs added for the analysis of the Fermi level (methods run: r²SCAN) used 14 vCPU-minutes.", "A calculation may also rest on runs that weren't added for it."]}}